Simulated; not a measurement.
{"formula": "SrNb2V2O11", "space_group": "Cm", "property": "dielectric response", "method": {"name": "r²SCAN perturbation theory, at 0 K", "program": "dft", "known_error": "In our tests against measurements, in r²SCAN, electronic permittivities under 5, in transition metals' compounds, were typically 10% off (4 crystals)."}, "notes": ["The indices and the reflectance, at normal incidence, hold well below the gap and above the vibrations, and the polarisability is by Clausius and Mossotti's relation. A single permittivity is a mean over directions, and the single index and the reflectance follow from the mean electronic permittivity. The principal indices are listed lowest first, and the birefringence is their spread.", "Tensors have x along a and y in the plane of a and b, and a Born tensor is that of the atom at its site's listed position, with a row for each direction of the field. An element's sites are numbered in the structure's order.", "The listed frequencies are harmonic, at Γ and transverse, with each degenerate set given once, and a negative one is imaginary. Stability away from Γ wasn't calculated.", "The remaining notes are on the crystal's structure and ground state.", "In our tests on thirteen oxides of pentavalent V, the gap in r²SCAN was from 13% narrower than the measured one to 30% wider, and more often wider."], "values": {"static_permittivity": null, "electronic_permittivity": 4.54, "ionic_permittivity": null, "refractive_index": 2.13, "principal_refractive_indices": [2.014, 2.182, 2.189], "birefringence": 0.175, "reflectance_below_the_gap": 0.13, "electronic_polarisability_Å3_per_formula_unit": 30.6, "static_permittivity_tensor": null, "electronic_permittivity_tensor": [[4.76, 0, 0.02], [0, 4.79, 0], [0.02, 0, 4.06]], "born_charges_e": [{"site": "Sr", "mean": 2.67, "tensor": [[2.56, 0, 0], [0, 2.45, 0], [0.17, 0, 3.0]]}, {"site": "Nb1", "mean": 8.73, "tensor": [[9.41, 0, 1.17], [0, 9.53, 0], [-0.83, 0, 7.26]]}, {"site": "Nb2", "mean": 8.76, "tensor": [[9.42, 0, -0.99], [0, 9.6, 0], [0.94, 0, 7.25]]}, {"site": "V1", "mean": 4.5, "tensor": [[4.94, 0, -0.15], [0, 4.79, 0], [0.08, 0, 3.78]]}, {"site": "V2", "mean": 4.49, "tensor": [[4.77, 0, 0.21], [0, 4.94, 0], [-0.14, 0, 3.76]]}, {"site": "O1", "mean": -2.63, "tensor": [[-4.99, 0, 2.05], [0, -0.94, 0], [1.77, 0, -1.95]]}, {"site": "O2", "mean": -1.6, "tensor": [[-1.16, 0, -0.44], [0, -0.72, 0], [-0.72, 0, -2.91]]}, {"site": "O3", "mean": -1.55, "tensor": [[-0.8, 0, 0.37], [0, -0.96, 0], [0.58, 0, -2.9]]}, {"site": "O4", "mean": -2.68, "tensor": [[-4.97, 0, 1.61], [0, -1.0, 0], [0.98, 0, -2.07]]}, {"site": "O5", "mean": -3.25, "tensor": [[-6.15, 0, 2.97], [0, -1.24, 0], [2.1, 0, -2.37]]}, {"site": "O6", "mean": -3.31, "tensor": [[-2.52, -2.18, -1.52], [-2.21, -5.09, -2.66], [-1.05, -1.84, -2.33]]}, {"site": "O7", "mean": -2.71, "tensor": [[-2.01, -1.83, -0.88], [-1.72, -4.04, -1.58], [-0.44, -1.19, -2.08]]}, {"site": "O8", "mean": -2.7, "tensor": [[-1.98, 1.72, -1.01], [1.85, -4.11, 1.79], [-0.97, 1.34, -2.02]]}], "infrared_active_frequencies_cm-1": [-41, 46, 71, 74, 85, 120, 123, 125, 142, 148, 149, 160, 175, 192, 203, 217, 224, 246, 257, 263, 300, 324, 329, 346, 346, 364, 382, 382, 410, 412, 415, 422, 432, 455, 536, 547, 700, 703, 713, 716, 803, 939, 962, 971, 1011], "permittivity_that_each_adds": null, "other_optical_frequencies_cm-1": [], "highest_polar_longitudinal_frequency_cm-1": 1013}, "structure": {"cell": {"a": 9.526, "b": 5.552, "c": 9.504, "beta": 109.22}, "sites": [["Sr", "2a", 0, 0, 0], ["Nb", "2a", 0.0863, 0, 0.3896], ["Nb", "2a", 0.8271, 0, 0.6116], ["V", "2a", 0.3659, 0, 0.185], ["V", "2a", 0.5735, 0, 0.8157], ["O", "2a", 0.2326, 0, 0.2714], ["O", "2a", 0.2718, 0, 1.0063], ["O", "2a", 0.5986, 0, -0.0057], ["O", "2a", 0.7466, 0, 0.7896], ["O", "2a", 0.9269, 0, 0.4687], ["O", "4b", 0.192, 0.2505, 0.5164], ["O", "4b", 0.4745, 0.2593, 0.2262], ["O", "4b", 0.4743, 0.2592, 0.7445]], "relaxed_in": "r²SCAN", "starting_structure": "a calculated one from the Open Quantum Materials Database"}, "ground_state": {"method": "r²SCAN", "program": "dft", "energy_above_hull_meV_per_atom": 0, "magnetic_order": "none"}, "notes_on_the_results": {"notes": ["The static permittivity is too unsure to count as a result. A vibration at Γ is imaginary, at 41i cm⁻¹, so in r²SCAN the crystal would distort, unless zero-point motion or heat holds it. The ions' response holds only at a minimum. Moving the atoms along the vibration at 41i cm⁻¹ would lower the space group to P1. From the electrons and the real vibrations alone, the static permittivity would be 135 along b, and from 13.9 to 101 in the plane of a and c, with a mean of 83.2.", "The lowest optical vibration's kinetic energy is 50% O and 42% Sr, and the highest one's 91% O.", "By site, the lowest vibration's kinetic energy is 42% Sr, 15% O6 and 11% O3."]}, "run_times": {"this_property": ["r²SCAN DFPT Γ-point phonons, permittivity and Born charges with their ground state (16 atoms, 64 k-points, 64-point k-mesh for the density and further k-points of its own for the field's response): 40 s on 16 vCPUs (AMD EPYC)."]}}